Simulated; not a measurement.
{"formula": "Y6BiP3S2", "space_group": "C2/m", "property": "plasma frequency and Fermi velocity", "method": {"name": "r²SCAN", "program": "The DFT code and BoltzTraP2 26.3.1", "known_error": "In our tests on 28 metals, its plasma frequencies missed the measured ones by 13% in the median and were mostly too high, most of all in the magnets Fe and FeSn, at 1.7 and 2.6 times the measured."}, "notes": ["BoltzTraP2 interpolated the bands from 3979 irreducible k-points. The sums over the Fermi surface are at 300 K, without spin–orbit coupling. The plasma frequency is Drude's, unscreened. All electrons are taken to have one mean free path λ, which isn't calculated. Correlations that make electrons heavier are left out."], "structure": {"cell": {"a": 17.742, "b": 4.05, "c": 8.174, "beta": 103.79}, "sites": [["Y", "4i", 0.1653, 0, 0.5887], ["Y", "4i", 0.1749, 0, 0.0809], ["Y", "4i", 0.4989, 0, 0.271], ["Bi", "2a", 0, 0, 0], ["P", "2c", 0, 0, 0.5], ["P", "4i", 0.3339, 0, 0.1698], ["S", "4i", 0.3302, 0, 0.662]], "relaxed_in": "r²SCAN", "starting_structure": "a calculated one from the Alexandria database"}, "values": {"plasma_frequency_eV": 3.86, "rms_fermi_velocity_1e5_m_per_s": 7.02, "resistivity_times_mean_free_path_1e-16_ohm_m2": 23.7, "lowest_plasma_frequency_eV": 3.57, "highest_plasma_frequency_eV": 4.05, "resistivity_times_mean_free_path_along_best_axis_1e-16_ohm_m2": 21.3, "resistivity_times_mean_free_path_along_worst_axis_1e-16_ohm_m2": 26.9}, "ground_state": {"method": "r²SCAN", "program": "dft", "energy_above_hull_meV_per_atom": 61, "magnetic_order": "none"}, "notes_on_the_results": {"notes": ["The plasma frequency is 4.05 eV along b, 3.94 at 16° from [101] and 3.57 at 25° from [10−1], with a root mean square of 3.86. On their own k-mesh, these sums have 0.27 states per eV and atom at the Fermi level.", "The resistivity times λ is 21.3 × 10⁻¹⁶ Ω m² along b, 23.5 at 25° from [101] and 26.9 at 16° from [10−1], with a harmonic mean of 23.7."]}, "run_times": {"this_property": ["r²SCAN single point with band energies, 11 runs (12 atoms, 160 k-points): from 10 s (bands at 205 k-points) to 53 s (bands at 1,326 k-points) on 16 vCPUs, summing to 5.0 min.", "BoltzTraP2, band interpolation and Boltzmann transport, 4 runs (12 atoms, 3 bands): from 4 s (85 irreducible k-points) to 9 s (1,453 irreducible k-points) on 4 vCPUs (Intel Xeon), summing to 22 s.", "BoltzTraP2, band interpolation and Boltzmann transport (12 atoms, 3 bands, 3,979 irreducible k-points): 34 s on 32 vCPUs (Intel Xeon).", "Together these used 1.7 vCPU-hours."]}}